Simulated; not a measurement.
{"formula": "BaCO3", "space_group": "Pnma", "property": "barrier to an ion's migration", "of": {"ion": "Ba", "charge": 2, "mechanism": "vacancy", "path": "the easiest that leads in all three directions"}, "method": {"name": "r²SCAN in a supercell, on paths from nudged elastic bands in the learned potential PET-MAD", "program": "The DFT code, with UPET 0.3.1 and ASE 3.30 for the paths", "known_error": "For doubly charged ions in crystals without moments we have compared only four barriers with measurements, which plain r²SCAN missed by 0.1 to 0.3 eV, three of them too low."}, "notes": ["The barrier is the least energy, above the lowest form of one isolated vacancy, at which the hops that were found join into one network in three directions. The energy to make the vacancy, its binding to other defects, and zero-point motion are left out.", "The supercell has 80 atoms and repeats every 11.0 Å, with the crystal's lattice held. The vacancy is made by removing Ba²⁺, against a uniform background charge, so no polaron goes with it.", "The potential's own figures and the size corrections come from structures that the learned potential PET-MAD relaxed and DFT didn't. The potential was trained on r²SCAN, and has no notion of charge.", "Each energy has its own size correction, for the strain between the defect and its periodic copies, which the potential finds in a cell of 320 atoms. By a sum over point charges, the charge's interaction with its copies makes the barrier too high by about 0.9 eV divided by the static permittivity, which wasn't calculated.", "The search follows a limited number of forms and hops, and can miss a lower path.", "Fixed settings of the search for hops, unless a run says otherwise: BFGS relaxes the defect's forms to 0.015 eV/Å or for 150 steps, whichever comes first. Each hop is first relaxed halfway along, in up to 5 of the roomiest ways past the atoms in between. Only hops that may bear on a barrier, and a few more, get a band, by one of those ways. Another way gets one only if its middle lies below that band's top, so a lower way can be missed. A band starts with 5 to 9 images between its ends, and has springs of 1 eV/Å² and the improved tangent. FIRE moves it to 0.3 eV/Å or for 25 steps, and then, with its top image climbing and looser limits for the others, to 0.04 eV/Å or for 80 steps. A band that passes a resting place is split there. A top image that hasn't settled is then moved on its own, by BFGS. A hop is given up if its ends relax to other places, if over 0.12 eV/Å is left on its top image, or if an atom jumps over 2.2 Å between images. In a larger cell BFGS relaxes each form and saddle to 0.01 eV/Å or for 110 steps, with a saddle kept from moving along its unstable mode, or along its band if none is found. It counts as lost there if its fastest atom's distance to one of its 4 nearest neighbours changes by over 0.3 Å. Any band still running 120 minutes into the search is stopped, and so is any relaxation at 180 minutes.", "Fixed settings of the denser bands in PET-MAD: up to 12 hops that still have no saddle, and may decide the easiest path or the barrier that was asked for, get such bands from two starts, and keep the lower. Those have 7 to 35 images between their ends, whatever number the run has set, and springs of 5 eV/Å². FIRE moves them whole for up to 250 steps, and only then do their top images climb, by BFGS. They are given up 220 minutes into the search, and in this potential the search's other two limits on time are 180 minutes longer than usual.", "Fixed settings of DFT's correction of a hop: it takes up to 10 quasi-Newton steps, which start from the potential's force constants and move no atom over 0.2 Å. They end once the next is predicted to change the energy by under 0.02 eV, or 0.06 after the last that is allowed, and that change is added. A saddle whose first forces reach 0.15 eV/Å (rms) is also tested by a step off it, if any step is left.", "The remaining notes are on the crystal's structure and ground state.", "The gap in r²SCAN is typically 20 to 30% too narrow, by our tests."], "caution": "Some of these results are doubtful; see the notes after them.", "values": {"barrier_in_all_three_directions_eV": 1.56, "hops_calculated_in_DFT": [{"between": "two Ba sites", "length_Å": 4.37, "direction": "in the ac plane", "saddle_above_the_lowest_form_eV": 1.07}, {"between": "two Ba sites", "length_Å": 4.39, "saddle_above_the_lowest_form_eV": 1.56}], "neighbours_of_the_moving_ion": {"at_the_limiting_saddle": "4 O at 2.54 to 2.89 Å, 2 more O at 3.00 Å and 4 C at 3.16 to 3.69 Å", "nearest_other_atom_there": "O at 3.27 Å", "nearest_O_when_it_is_on_its_lattice_site": "9 at 2.74 to 2.87 Å"}, "size_correction_in_the_barrier_eV": 0.03, "by_the_learned_potential_alone": {"barrier_in_all_three_directions_eV": 1.34, "energies_along_the_limiting_hop_without_size_correction_eV": [0.03, 0.33, 0.87, 1.25, 1.32, 1.21, 0.84, 0.31, 0.0], "limiting_hop_bows_by_Å": 0.1}}, "structure": {"cell": {"a": 6.396, "b": 5.332, "c": 8.948}, "sites": [["Ba", "4c", 0.2458, 0.25, 0.0838], ["C", "4c", 0.0823, 0.25, 0.7441], ["O", "4c", 0.0892, 0.25, 0.6001], ["O", "8d", 0.0825, 0.0406, 0.8163]], "relaxed_in": "r²SCAN", "starting_structure": "a measured one from the Crystallography Open Database"}, "ground_state": {"method": "r²SCAN", "program": "dft", "energy_above_hull_meV_per_atom": 0, "magnetic_order": "none"}, "notes_on_the_results": {"notes": ["On the potential's vacancy and saddle, r²SCAN found forces of 0.15 eV/Å (rms). Relaxing them in r²SCAN moved atoms by up to 0.11 Å. That took 1 step for the vacancy and 1 step for the saddle.", "Of 5 candidate hops, the potential has a finished band for 3. With no correction for the cell's size, it has the limiting hop's top at 1.32 eV. The lowest hop that this calculation left to the potential is one of 4.46 Å, with its top at 1.68 eV. Those with no finished band include one of 5.21 Å along ⟨011⟩, whose roughly relaxed middle lies at 2.37 eV.", "The easiest path, which crosses the crystal along a, takes 1.07 eV, by a calculation that rests partly on structures which only the potential relaxed.", "In the supercell the potential has 1.08 eV for the saddle that limits its own easiest path, and on the same structures, with no atom moved, a second potential, PET-OMat, has 1.13 eV."]}, "run_times": {"this_property": ["The learned potential PET-MAD, relaxations and nudged elastic bands for a vacancy's hops, then single points of the smaller cell in PET-OMat (79 atoms, at least 3 paths, minima and saddles relaxed again with 319 atoms): 12 min on 16 vCPUs (AMD EPYC).", "The learned potential PET-MAD, finite-difference Hessian to precondition DFT's steps, 3 runs (79 atoms): 81 to 85 s each on 4 vCPUs (AMD EPYC), summing to 4.2 min.", "r²SCAN single point, 8 runs (79 atoms, 1 k-point, charged cell): 14 to 18 s each on 4 vCPUs (AMD EPYC), summing to 2.1 min.", "Together these used 3.5 vCPU-hours."]}}